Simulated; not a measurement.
{"material": "Rh₂P on GaN(10-10)", "family": "contacts to nitride semiconductors", "design": {"semiconductor": "GaN", "face": "(10-10)", "contact": "Rh2P"}, "name": "Rh₂P on GaN(10-10)", "semiconductor": "GaN", "semiconductor_face": "(10-10)", "contact": "Rh2P", "contact_structure": "relaxed from COD 1539071", "contact_space_group": "Fm-3m", "spin": "none, so any magnetic order is left out", "terminating_element": null, "segregated_element": null, "method": "Periodic cells of alternating semiconductor and contact, each with two interfaces and its own orientation of the contact, which takes the strain. The learned potential PET-MAD chose each cell's endings and arrangement. Our DFT code then relaxed all but the semiconductor's middle in r²SCAN (PAW, 480 eV). A barrier joins r²SCAN's Fermi level to the bulk's HSE06 band edges through the electrostatic potential in that middle, with spin–orbit coupling in the valence edge. It and the interface energy are means of the cell's two interfaces. The interface energy is against the bulk semiconductor and the strained contact, whose strain energy is the learned potential's, at the chemical potentials given, which are in the middle of any range that is left free, and against the pure element for any added atoms. That with no reservoir has each cell at the potentials that favour it least, of those that the two crystals allow. A relaxation has settled once its forces are under 0.12 eV/Å and the next step promises under 0.03 eV, or once they are under 0.35 eV/Å and two steps have gained under 0.03 eV.", "check_against_measurements": {"summary": "This method failed its comparison with measurements on such contacts. Against published electron barriers of 13 contacts on GaN and AlN, it was 1.16 eV off (root mean square), though studies of n-type and p-type layers differ by more than that among themselves. Within one study, the difference between two contacts was 1.00 eV off, which is worse than the 0.42 eV of predicting none. AlGaN₂, BN, most compounds and interface energies are unchecked. That comparison came before the search was made to favour stoichiometric faces, and a rerun of most of its cases was still worse than predicting none. The calculated gaps of GaN and AlN are 3.15 and 5.61 eV, against a measured 3.43 (Liu et al., MRS Proceedings) and 6.02 (Physical Review B 82, 075208, 2010). So these values are this method's, and aren't known to be a real contact's.", "properties": {}}, "notes": ["with one cell, the barrier is that of the arrangement found, and another search could give a different one", "every interface is clean and at 0 K; the search lets the outer 3 to 4 Å of each crystal mix, which for a reactive metal can take up most or all of the contact, as that may be only 11 Å thick", "the search is short and can miss the lowest arrangement, and the barriers have no image lowering or band bending", "the k-mesh is shifted to leave out the zone's centre, so states at a band's very edge aren't sampled; a negative barrier means that the Fermi level lies in the band, and its size is rough", "VASP supplied the band edges' small steps from the k-mesh to the true extrema, and the spin–orbit shift", "in choosing the cells, any more or less N than a stoichiometric face has was priced at whichever end of the semiconductor's range of chemical potentials favours it least"], "electron_barrier_eV": 1.1, "hole_barrier_eV": 2.05, "hse06_band_gap_eV": 3.15, "interface_energy_J_per_m2": 1.98, "interface_energy_with_no_reservoir_J_per_m2": 2.44, "values_are": "means over the cells", "cells_without_a_result": 0, "barrier_standard_error_eV": 0.33, "barrier_standard_error_is": "from the difference between a cell's two interfaces", "chemical_potentials_against_the_elements_eV": {"Ga": -0.65, "N": -0.65, "Rh": -0.63, "P": -1.27}, "cells": [{"contact_face": "(111)", "contact_strains_percent": [6.7, -5.5], "area_angstrom2": 66.2, "formula": "Ga64N64P26Rh46", "electron_barrier_eV": 1.1, "hole_barrier_eV": 2.05, "interface_energy_J_per_m2": 1.98, "rough_electron_barriers_at_the_semiconductors_upper_and_lower_faces_from_the_field_in_its_middle_eV": [0.77, 1.43], "k_mesh": [4, 4, 1], "largest_force_eV_per_angstrom": 0.07, "relaxation_settled": true, "thickest_mixed_layer_angstrom": 0.0, "contact_atoms": 72, "contact_atoms_over_3.6_angstrom_from_the_semiconductors": 50, "structure_from_the_learned_potential": {"lattice_angstrom": [[-6.377, 0.0, 0.0], [-3.188, -10.388, 0.0], [0.068, -2.237, 37.941]], "species": ["Rh", "Rh", "Rh", "Rh", "Rh", "Rh", "Rh", "Rh", "Rh", "Rh", "P", "P", "P", "P", "P", "Rh", "Rh", "Rh", "Rh", "Rh", "P", "N", "Ga", "Ga", "N", "Ga", "N", "Ga", "N", "Ga", "Ga", "N", "N", "N", "Ga", "N", "Ga", "N", "N", "Ga", "Ga", "Ga", "Ga", "N", "N", "N", "N", "N", "N", "Ga", "Ga", "Ga", "Ga", "Ga", "N", "Ga", "N", "Ga", "N", "Ga", "N", "Ga", "N", "Ga", "N", "Ga", "N", "Ga", "N", "Ga", "N", "Ga", "N", "Ga", "N", "Ga", "N", "Ga", "N", "Ga", "N", "Ga", "N", "Ga", "N", "Ga", "N", "Ga", "N", "Ga", "N", "Ga", "N", "Ga", "N", "Ga", "N", "Ga", "N", "Ga", "N", "Ga", "N", "Ga", "N", "Ga", "N", "Ga", "N", "Ga", "N", "Ga", "N", "Ga", "N", "Ga", "N", "Ga", "Ga", "Ga", "Ga", "N", "N", "N", "N", "N", "Ga", "Ga", "N", "Ga", "Ga", "N", "N", "Ga", "N", "N", "Ga", "N", "Ga", "N", "Ga", "N", "Ga", "N", "Ga", "Ga", "Ga", "N", "N", "P", "P", "P", "Rh", "P", "P", "Rh", "Rh", "Rh", "Rh", "Rh", "Rh", "Rh", "Rh", "Rh", "Rh", "P", "P", "P", "P", "P", "Rh", "Rh", "Rh", "Rh", "Rh", "Rh", "Rh", "Rh", "Rh", "Rh", "P", "P", "P", "P", "P", "Rh", "Rh", "Rh", "Rh", "Rh", "Rh", "Rh", "Rh", "Rh", "Rh", "P", "P", "P", "P", "P"], "cartesian_positions_angstrom": [[-3.123, -9.647, -15.562], [-3.078, -1.26, -15.536], [-6.31, -7.479, -15.503], [-3.115, -5.37, -15.451], [-6.265, -3.35, -15.455], [-3.964, -7.586, -14.063], [-7.265, -9.606, -14.01], [-4.013, -3.215, -13.892], [-0.857, -1.303, -13.893], [-7.25, -5.422, -13.86], [-6.31, -7.517, -13.198], [-3.007, -1.192, -13.16], [-9.36, -9.729, -13.162], [-2.895, -5.018, -13.092], [-6.142, -3.334, -13.057], [-4.954, -5.529, -12.543], [-5.104, -9.48, -12.424], [-5.045, -1.242, -12.223], [-1.753, -3.322, -12.051], [-8.36, -7.952, -12.023], [-4.27, -7.513, -11.519], [-1.622, -2.032, -10.192], [-1.603, -5.139, -10.167], [-1.608, -0.076, -10.161], [-4.815, -1.904, -10.124], [-4.792, -5.133, -10.095], [-7.957, -7.098, -10.076], [-4.8, 0.023, -10.035], [-4.704, -7.15, -9.925], [-3.217, -2.58, -9.27], [-6.4, -2.586, -9.269], [-6.368, -9.745, -9.195], [-3.206, -4.542, -9.196], [-6.384, -4.549, -9.198], [-6.396, -7.805, -9.188], [-3.217, -9.753, -9.168], [-3.077, -7.82, -9.064], [-3.197, -1.963, -7.389], [-6.388, -1.971, -7.385], [-6.38, -5.194, -7.352], [-3.188, -0.015, -7.345], [-3.19, -5.184, -7.346], [-6.386, -0.028, -7.333], [-6.37, -7.153, -7.351], [-3.169, -7.139, -7.283], [-7.973, -9.75, -6.438], [-1.595, -4.553, -6.442], [-4.788, -4.554, -6.44], [-4.787, -9.75, -6.433], [-4.79, -2.596, -6.459], [-1.602, -2.597, -6.459], [-4.782, -7.794, -6.42], [-7.948, -7.793, -6.4], [-1.594, -5.187, -4.595], [-7.966, -7.144, -4.582], [-4.783, -5.191, -4.596], [-4.784, -7.148, -4.592], [-7.97, -10.395, -4.593], [-4.784, -1.96, -4.611], [-4.784, -10.394, -4.592], [-1.596, -1.96, -4.61], [-3.188, -7.789, -3.682], [-3.188, -9.746, -3.682], [-6.377, -7.789, -3.682], [-6.377, -9.746, -3.682], [-6.377, -2.595, -3.682], [-6.377, -4.552, -3.682], [-3.188, -2.595, -3.682], [-3.188, -4.552, -3.682], [-6.377, -5.192, -1.841], [-6.377, -7.148, -1.841], [-3.188, -5.192, -1.841], [-3.188, -7.148, -1.841], [-6.377, -10.386, -1.841], [-3.188, -1.955, -1.841], [-3.188, -10.386, -1.841], [-6.377, -1.955, -1.841], [-7.971, -7.789, -0.92], [-7.971, -9.746, -0.92], [-4.783, -7.789, -0.92], [-4.783, -9.746, -0.92], [-4.783, -2.595, -0.92], [-4.783, -4.552, -0.92], [-1.594, -2.595, -0.92], [-1.594, -4.552, -0.92], [-4.783, -5.192, 0.92], [-4.783, -7.148, 0.92], [-1.594, -5.192, 0.92], [-7.971, -7.148, 0.92], [-4.783, -10.386, 0.92], [-1.594, -1.955, 0.92], [-7.971, -10.386, 0.92], [-4.783, -1.955, 0.92], [-6.377, -7.789, 1.841], [-6.377, -9.746, 1.841], [-3.188, -7.789, 1.841], [-3.188, -9.746, 1.841], [-3.188, -2.595, 1.841], [-3.188, -4.552, 1.841], [-6.377, -2.595, 1.841], [-6.377, -4.552, 1.841], [-3.188, -5.192, 3.682], [-3.188, -7.148, 3.682], [-6.377, -5.192, 3.682], [-6.377, -7.148, 3.682], [-3.188, -10.386, 3.682], [-6.377, -1.955, 3.682], [-6.377, -10.386, 3.682], [-3.188, -1.955, 3.682], [-4.784, -7.788, 4.587], [-4.788, -9.744, 4.598], [-7.967, -7.787, 4.587], [-7.971, -9.742, 4.595], [-1.595, -2.596, 4.587], [-1.593, -4.552, 4.62], [-4.78, -2.599, 4.583], [-4.782, -4.555, 4.623], [-4.79, 0.003, 6.416], [-1.616, 0.002, 6.424], [-7.962, -5.193, 6.453], [-4.776, -5.194, 6.46], [-4.775, -1.957, 6.426], [-7.954, -7.145, 6.437], [-4.779, -7.144, 6.437], [-1.595, -1.957, 6.436], [-3.208, -9.737, 7.312], [-3.179, -7.785, 7.316], [-6.368, -2.612, 7.312], [-6.396, -9.748, 7.366], [-3.186, -2.592, 7.338], [-6.363, -7.791, 7.348], [-3.178, -4.544, 7.404], [-6.371, -4.565, 7.417], [-6.379, -0.014, 9.121], [-6.326, -1.968, 9.13], [-3.142, -7.117, 9.147], [-3.289, -0.002, 9.208], [-3.199, -1.954, 9.194], [-3.137, -5.185, 9.238], [-6.348, -7.141, 9.218], [-6.38, -5.2, 9.269], [-4.83, -9.733, 10.018], [-7.954, -7.844, 10.035], [-8.063, -9.753, 10.063], [-1.556, -2.413, 10.08], [-4.721, -7.721, 10.126], [-4.755, -2.622, 10.121], [-1.578, -4.425, 10.202], [-4.752, -4.652, 10.226], [-4.69, -9.968, 11.749], [-4.65, -5.29, 11.945], [-1.534, -4.173, 11.98], [-8.845, -10.089, 12.121], [-5.211, -1.91, 12.303], [-8.118, -7.628, 12.378], [-1.121, -1.837, 12.435], [-4.08, -7.534, 12.504], [-6.651, -5.807, 12.894], [-3.519, -3.507, 12.911], [-6.465, -9.264, 12.941], [-4.47, -1.328, 14.376], [-4.294, -9.778, 14.437], [-1.229, -3.584, 14.485], [-4.439, -5.61, 14.531], [-7.755, -7.601, 14.626], [-6.498, -9.733, 15.227], [-6.568, -5.568, 15.296], [-3.331, -3.533, 15.296], [-3.462, -7.685, 15.319], [-6.522, -1.41, 15.318], [-2.297, -1.447, 16.02], [-8.608, -9.761, 16.12], [-5.531, -7.69, 16.105], [-2.302, -5.543, 16.161], [-5.452, -3.463, 16.067], [-6.376, -5.567, 17.658], [-3.219, -3.467, 17.68], [-6.431, -1.433, 17.661], [-6.378, -9.765, 17.654], [-3.217, -7.673, 17.651], [-5.316, -7.67, 18.478], [-2.116, -5.568, 18.482], [-5.34, -3.5, 18.447], [-2.172, -1.414, 18.436], [-8.501, -9.728, 18.462], [-1.068, -3.506, 19.273], [-4.289, -1.413, 19.256], [-4.243, -9.728, 19.257], [-7.438, -7.658, 19.26], [-4.23, -5.6, 19.264], [-5.185, -7.66, 20.852], [-1.961, -5.585, 20.852], [-5.161, -3.535, 20.812], [-2.011, -1.405, 20.802], [-8.38, -9.717, 20.852], [-4.13, -9.736, 21.597], [-7.311, -7.644, 21.661], [-4.09, -5.58, 21.629], [-0.891, -3.528, 21.636], [-4.122, -1.437, 21.595]]}, "structure_relaxed_in_r2scan": {"lattice_angstrom": [[-6.377, 0.0, 0.0], [-3.188, -10.388, 0.0], [0.109, -2.26, 37.914]], "species": ["Rh", "Rh", "Rh", "Rh", "Rh", "Rh", "Rh", "Rh", "Rh", "Rh", "P", "P", "P", "P", "P", "Rh", "Rh", "Rh", "Rh", "Rh", "P", "N", "Ga", "Ga", "N", "Ga", "N", "Ga", "N", "Ga", "Ga", "N", "N", "N", "Ga", "N", "Ga", "N", "N", "Ga", "Ga", "Ga", "Ga", "N", "N", "N", "N", "N", "N", "Ga", "Ga", "Ga", "Ga", "Ga", "N", "Ga", "N", "Ga", "N", "Ga", "N", "Ga", "N", "Ga", "N", "Ga", "N", "Ga", "N", "Ga", "N", "Ga", "N", "Ga", "N", "Ga", "N", "Ga", "N", "Ga", "N", "Ga", "N", "Ga", "N", "Ga", "N", "Ga", "N", "Ga", "N", "Ga", "N", "Ga", "N", "Ga", "N", "Ga", "N", "Ga", "N", "Ga", "N", "Ga", "N", "Ga", "N", "Ga", "N", "Ga", "N", "Ga", "N", "Ga", "N", "Ga", "N", "Ga", "Ga", "Ga", "Ga", "N", "N", "N", "N", "N", "Ga", "Ga", "N", "Ga", "Ga", "N", "N", "Ga", "N", "N", "Ga", "N", "Ga", "N", "Ga", "N", "Ga", "N", "Ga", "Ga", "Ga", "N", "N", "P", "P", "P", "Rh", "P", "P", "Rh", "Rh", "Rh", "Rh", "Rh", "Rh", "Rh", "Rh", "Rh", "Rh", "P", "P", "P", "P", "P", "Rh", "Rh", "Rh", "Rh", "Rh", "Rh", "Rh", "Rh", "Rh", "Rh", "P", "P", "P", "P", "P", "Rh", "Rh", "Rh", "Rh", "Rh", "Rh", "Rh", "Rh", "Rh", "Rh", "P", "P", "P", "P", "P"], "cartesian_positions_angstrom": [[-3.161, -9.644, -15.554], [-3.078, -1.228, -15.553], [-6.312, -7.447, -15.48], [-3.141, -5.356, -15.45], [-6.283, -3.353, -15.467], [-3.962, -7.583, -14.011], [-7.306, -9.59, -14.007], [-4.057, -3.181, -13.892], [-0.893, -1.313, -13.874], [-7.294, -5.424, -13.83], [-6.341, -7.503, -13.176], [-3.042, -1.167, -13.187], [-9.379, -9.778, -13.147], [-2.937, -4.963, -13.13], [-6.185, -3.33, -13.083], [-4.981, -5.499, -12.561], [-5.137, -9.48, -12.459], [-5.048, -1.212, -12.204], [-1.76, -3.356, -12.037], [-8.385, -7.996, -12.01], [-4.291, -7.486, -11.558], [-1.618, -2.011, -10.191], [-1.589, -5.139, -10.179], [-1.594, -0.057, -10.174], [-4.814, -1.888, -10.097], [-4.774, -5.13, -10.106], [-7.959, -7.102, -10.079], [-4.79, 0.034, -10.036], [-4.698, -7.146, -9.941], [-3.208, -2.563, -9.269], [-6.402, -2.578, -9.273], [-6.356, -9.734, -9.194], [-3.194, -4.533, -9.2], [-6.367, -4.546, -9.203], [-6.392, -7.798, -9.196], [-3.214, -9.74, -9.167], [-3.08, -7.808, -9.069], [-3.195, -1.959, -7.377], [-6.387, -1.969, -7.376], [-6.374, -5.191, -7.361], [-3.183, -0.012, -7.35], [-3.186, -5.18, -7.354], [-6.385, -0.027, -7.339], [-6.367, -7.151, -7.352], [-3.17, -7.136, -7.281], [-7.97, -9.749, -6.437], [-1.59, -4.552, -6.442], [-4.783, -4.552, -6.438], [-4.784, -9.749, -6.429], [-4.789, -2.594, -6.461], [-1.601, -2.596, -6.459], [-4.782, -7.795, -6.422], [-7.948, -7.793, -6.406], [-1.594, -5.188, -4.601], [-7.965, -7.144, -4.581], [-4.783, -5.19, -4.601], [-4.784, -7.147, -4.589], [-7.97, -10.394, -4.598], [-4.784, -1.96, -4.605], [-4.784, -10.394, -4.594], [-1.595, -1.96, -4.604], [-3.188, -7.789, -3.682], [-3.188, -9.746, -3.682], [-6.377, -7.789, -3.682], [-6.377, -9.746, -3.682], [-6.377, -2.595, -3.682], [-6.377, -4.552, -3.682], [-3.188, -2.595, -3.682], [-3.188, -4.552, -3.682], [-6.377, -5.192, -1.841], [-6.377, -7.148, -1.841], [-3.188, -5.192, -1.841], [-3.188, -7.148, -1.841], [-6.377, -10.386, -1.841], [-3.188, -1.955, -1.841], [-3.188, -10.386, -1.841], [-6.377, -1.955, -1.841], [-7.971, -7.789, -0.92], [-7.971, -9.746, -0.92], [-4.783, -7.789, -0.92], [-4.783, -9.746, -0.92], [-4.783, -2.595, -0.92], [-4.783, -4.552, -0.92], [-1.594, -2.595, -0.92], [-1.594, -4.552, -0.92], [-4.783, -5.192, 0.92], [-4.783, -7.148, 0.92], [-1.594, -5.192, 0.92], [-7.971, -7.148, 0.92], [-4.783, -10.386, 0.92], [-1.594, -1.955, 0.92], [-7.971, -10.386, 0.92], [-4.783, -1.955, 0.92], [-6.377, -7.789, 1.841], [-6.377, -9.746, 1.841], [-3.188, -7.789, 1.841], [-3.188, -9.746, 1.841], [-3.188, -2.595, 1.841], [-3.188, -4.552, 1.841], [-6.377, -2.595, 1.841], [-6.377, -4.552, 1.841], [-3.188, -5.192, 3.682], [-3.188, -7.148, 3.682], [-6.377, -5.192, 3.682], [-6.377, -7.148, 3.682], [-3.188, -10.386, 3.682], [-6.377, -1.955, 3.682], [-6.377, -10.386, 3.682], [-3.188, -1.955, 3.682], [-4.784, -7.788, 4.592], [-4.788, -9.743, 4.596], [-7.968, -7.787, 4.592], [-7.972, -9.742, 4.594], [-1.596, -2.596, 4.59], [-1.593, -4.552, 4.617], [-4.78, -2.599, 4.587], [-4.782, -4.556, 4.622], [-4.793, 0.004, 6.423], [-1.618, 0.005, 6.428], [-7.965, -5.193, 6.457], [-4.78, -5.194, 6.466], [-4.779, -1.956, 6.422], [-7.955, -7.144, 6.434], [-4.78, -7.144, 6.436], [-1.6, -1.954, 6.431], [-3.211, -9.735, 7.314], [-3.179, -7.783, 7.328], [-6.375, -2.606, 7.317], [-6.399, -9.745, 7.361], [-3.19, -2.592, 7.343], [-6.365, -7.789, 7.358], [-3.181, -4.545, 7.404], [-6.375, -4.56, 7.413], [-6.388, -0.006, 9.135], [-6.338, -1.956, 9.124], [-3.137, -7.112, 9.152], [-3.297, -0.001, 9.212], [-3.212, -1.95, 9.19], [-3.148, -5.18, 9.246], [-6.35, -7.126, 9.211], [-6.391, -5.192, 9.271], [-4.846, -9.709, 10.011], [-7.947, -7.832, 10.056], [-8.064, -9.746, 10.061], [-1.565, -2.409, 10.086], [-4.722, -7.701, 10.131], [-4.774, -2.62, 10.121], [-1.586, -4.417, 10.193], [-4.765, -4.642, 10.224], [-4.715, -9.897, 11.753], [-4.665, -5.306, 11.951], [-1.536, -4.158, 11.986], [-8.895, -10.092, 12.116], [-5.228, -1.898, 12.291], [-8.142, -7.65, 12.397], [-1.148, -1.791, 12.414], [-4.163, -7.579, 12.52], [-6.662, -5.8, 12.881], [-3.529, -3.51, 12.884], [-6.519, -9.367, 12.956], [-4.481, -1.314, 14.354], [-4.294, -9.791, 14.432], [-1.218, -3.565, 14.459], [-4.427, -5.626, 14.51], [-7.687, -7.608, 14.634], [-6.469, -9.735, 15.258], [-6.548, -5.561, 15.282], [-3.314, -3.516, 15.267], [-3.403, -7.689, 15.29], [-6.518, -1.43, 15.318], [-2.295, -1.454, 16.008], [-8.589, -9.762, 16.117], [-5.467, -7.7, 16.097], [-2.289, -5.529, 16.141], [-5.423, -3.463, 16.044], [-6.364, -5.58, 17.641], [-3.216, -3.461, 17.677], [-6.438, -1.449, 17.657], [-6.356, -9.77, 17.659], [-3.192, -7.668, 17.639], [-5.291, -7.668, 18.457], [-2.098, -5.596, 18.463], [-5.331, -3.506, 18.425], [-2.164, -1.429, 18.424], [-8.481, -9.73, 18.454], [-1.05, -3.527, 19.259], [-4.28, -1.404, 19.241], [-4.211, -9.72, 19.244], [-7.407, -7.677, 19.247], [-4.206, -5.6, 19.239], [-5.172, -7.662, 20.826], [-1.957, -5.606, 20.829], [-5.15, -3.538, 20.79], [-2.009, -1.404, 20.772], [-8.372, -9.732, 20.862], [-4.118, -9.748, 21.581], [-7.293, -7.668, 21.652], [-4.077, -5.577, 21.601], [-0.867, -3.564, 21.61], [-4.114, -1.442, 21.578]]}}], "notes_on_the_results": {"notes": ["the search could add or remove atoms at the chemical potentials given, as if from a reservoir, and the interface energy includes what that gained; had the two crystals been their only source, with pure elements left over, the same cells would give 2.44 J/m², or less if those elements reacted in turn"]}, "run_times": ["structure search with the learned potential PET-MAD (200 atoms): 988 s on 16 vCPUs (AMD EPYC).", "r²SCAN relaxation in our DFT code (200 atoms): 353 s on 16 vCPUs (Intel Xeon).", "r²SCAN single point in our DFT code (200 atoms): 3,762 s on 16 vCPUs (Intel Xeon)."]}